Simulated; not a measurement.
{"formula": "KCeUS4", "space_group": "Imma", "property": "relaxed structure and formation energy", "method": {"name": "r²SCAN+rVV10", "program": "dft", "known_error": "On compounds of Pa to Cm in our tests, with or without rVV10, it missed over 50 measured formation enthalpies by 0.07 to 0.08 eV per atom and 147 volumes by 2.2% on average. Its competing phases and elements may have used any of our builds. Put on one zero, their energies agreed within 0.13 meV per atom in nine of ten, but about one magnetic run in fifty ended in another state."}, "notes": ["A learned potential took the relaxation's first steps, and DFT finished it. No distortion of lower symmetry was looked for, except any that an order of spins or orbitals brings, so the crystal may be unstable against one.", "The values with spin–orbit coupling rest on a further run, with no atom moved and the spins started along c. All the others leave it out. With Pa to Cm we haven't tested the coupling's effect on the formation energy against measurement, and it can differ much between functionals and between programs.", "The hull is built from a list of measured and predicted phases of these elements, in the same method. Most of those were relaxed by a learned potential and then loosely by DFT, which in a few left the potential's cell as it was.", "In our tests the cohesive energies of Th to Cm missed by up to 1 eV per atom.", "A label such as S1 counts that element's sites, in the structure's order.", "The formation energy is relative to bcc K, fcc Ce, α-U and orthorhombic S₈.", "Our list of phases has no other structure of this formula, so none was compared.", "r²SCAN leaves the 4f electron of trivalent Ce at the Fermi level, which can make an insulator a metal. A partly filled 4f shell has several states in r²SCAN, and a calculation can end in one that is up to 0.1 eV per atom above the lowest.", "A partly filled 5f shell has several states in r²SCAN, and a calculation can end in one that is up to 0.1 eV per atom above the lowest, with another gap and another ranking of the magnetic orders.", "The moments on uranium are the spins alone, without the orbital moment, which opposes the spin and is usually as large or larger. The real moments on uranium, and their order, may be quite different, or they may vanish.", "Uranium has no stable isotope, so this crystal is radioactive.", "Its two gaps alone don't show whether spin–orbit coupling has inverted the bands.", "r²SCAN+rVV10 can choose the wrong magnetic order, or give one to a crystal that really has none.", "The moment on Ce is the spin alone, without the orbital moment, which opposes the spin and is usually larger."], "caution": "Some of these results are doubtful; see the notes after them.", "values": {"formation_energy_eV_per_atom": -1.916, "energy_above_hull_meV_per_atom": 109, "cohesive_energy_eV_per_atom": 5.29, "band_gap_eV": 0.19, "gap_is_direct": true, "least_direct_gap_eV": 0.19, "density_g_per_cm3": 4.18, "volume_Å3_per_atom": 30.95, "magnetic_order": "ferrimagnetic", "kind_of_order_is_decided_in_this_method": false, "net_moment_μB_per_formula_unit": 2.0, "formation_energy_with_spin_orbit_eV_per_atom": -1.915, "band_gap_with_spin_orbit_eV": 0.12, "dimensions_of_bonding": 3, "is_polar": false, "nearest_neighbours_Å": {"U–S": 2.7, "Ce–S": 2.86, "K–S": 2.98}, "neighbours": {"K": "4 S (2 at 2.98 and 2 at 3.01 Å) [KS₄ tetrahedron, angles 104 to 116°]", "Ce": "6 S (4 at 2.86 and 2 at 2.88 Å) [CeS₆ octahedron, angles 78 to 102°]", "U": "6 S (2 at 2.70 and 4 at 2.75 Å) [US₆ octahedron, angles 80 to 100°]", "S1": "2 U at 2.75 Å, 1 Ce at 2.88 Å and 1 K at 3.01 Å", "S2": "1 U at 2.70 Å, 2 Ce at 2.86 Å and 1 K at 2.98 Å"}, "lowest_mixture_of_other_formulas": [{"formula": "Ce2US5", "space_group": "Pnma", "share_of_atoms": 0.571, "formation_energy_eV_per_atom": -2.235, "structure_is_from": "the Materials Project"}, {"formula": "K2US3", "space_group": "C2/m", "share_of_atoms": 0.429, "formation_energy_eV_per_atom": -1.746, "structure_is_by_analogy": true}], "energy_above_that_mixture_meV_per_atom": 109}, "structure": {"cell": {"a": 8.396, "b": 8.626, "c": 11.968}, "sites": [["K", "4e", 0, 0.25, 0.6274], ["Ce", "4a", 0, 0, 0], ["U", "4c", 0.25, 0.25, 0.25], ["S", "8h", 0, 0.0448, 0.2385], ["S", "8i", 0.2208, 0.25, 0.0257]], "relaxed_in": "r²SCAN+rVV10", "before_relaxation": {"source": "a calculated one from the Alexandria database", "space_group": "Imma", "cell": {"a": 8.335, "b": 8.621, "c": 12.005}, "sites": [["K", "4e", 0, 0.25, 0.6285], ["Ce", "4a", 0, 0, 0], ["U", "4c", 0.25, 0.25, 0.25], ["S", "8h", 0, 0.0447, 0.2353], ["S", "8i", 0.2172, 0.25, 0.025]]}}, "notes_on_the_results": {"notes": ["Through its 6 S, Ce shares edges with 2 Ce and 4 U. Through its 6 S, U shares edges with 4 Ce and 2 U. That count leaves out K.", "The magnetic order is undecided, since the runs disagree on how the lowest states rank.", "The band gap is direct, at the zone-boundary point k = (0, 0, 1). Both edges of the gap belong to the majority spin. The valence bands are as high at Γ, to within 0.01 eV. r²SCAN puts the filled 5f levels of uranium too high and the empty ones too low, so the real gap may be much wider than r²SCAN's. Here k is in the reciprocal axes of the conventional cell.", "A run with spin–orbit coupling can settle in several states, so it was started both afresh and from the saved density of a run without the coupling. The start from the density gives the values with the coupling, since it ended 37 meV per Ce or uranium atom below the fresh start, which had no gap, or one under 0.05 eV. The run without the coupling on the same k-mesh was started from the saved density too, since a fresh one doesn't reliably find the ground state. These starts can't rule out a still lower state. Each run that read the density was on the DFT code, and its time includes a repeat of the run that saved it."]}, "run_times": {"relaxation_and_ground_state": ["The learned potential PET-OMat, first guess at the structure, which DFT may not use (14 atoms): 15 s on 4 vCPUs (Intel Xeon).", "r²SCAN+rVV10 single point (14 atoms, 3×3×3 k-mesh, spin-polarised): 11 min on 4 vCPUs (Intel Xeon).", "r²SCAN+rVV10 single point, 15 runs (spin-polarised): from 64 s (14 atoms, 128 k-points, light settings) to 13 min (28 atoms, 64 k-points, light settings) on 16 vCPUs, summing to 83 min.", "r²SCAN+rVV10 relaxation, with its SCF unconverged, 3 runs (14 atoms, spin-polarised): from 2.0 min (5×5×5 k-mesh) to 3.1 min (192 k-points) on 16 vCPUs (Intel Xeon), summing to 7.9 min.", "r²SCAN+rVV10 relaxation, 2 runs (14 atoms, spin-polarised): 3.0 min (48 k-points, 6 steps) and 17 min (5×5×5 k-mesh, 8 steps) on 16 vCPUs (Intel Xeon).", "r²SCAN+rVV10 relaxation, 3 runs (14 atoms, spin-polarised, 7 steps): from 14 min (192 k-points) to 27 min (48 k-points) on 32 vCPUs (Intel Xeon), summing to 63 min.", "r²SCAN+rVV10 single point, 2 runs (14 atoms, 5×5×5 k-mesh, light settings): 9 s and 36 s (spin-polarised) on 16 vCPUs (Intel Xeon).", "r²SCAN+rVV10 single point with band energies, 3 runs (14 atoms, spin-polarised): from 4.5 min (3×3×3 k-mesh, bands at 14 k-points) to 12 min (108 k-points, bands at 107 k-points) on 16 vCPUs (Intel Xeon), summing to 26 min.", "r²SCAN+rVV10 single point with band energies, 2 runs (14 atoms, bands at 14 k-points, spin-polarised): 26 min (4×4×4 k-mesh) and 30 min (3×3×3 k-mesh) on 4 vCPUs (Intel Xeon).", "r²SCAN+rVV10+SOC single point with band energies, with its SCF unconverged (14 atoms, 3×3×3 k-mesh, bands at 14 k-points): 7.2 min on 16 vCPUs (Intel Xeon).", "r²SCAN+rVV10+SOC single point with band energies (14 atoms, 3×3×3 k-mesh, bands at 14 k-points): 16 min on 16 vCPUs (Intel Xeon).", "r²SCAN+rVV10+SOC single point with band energies, 2 runs (14 atoms, 3×3×3 k-mesh): 45 min (bands at 14 k-points) and 58 min (with a search for the band edges over many further k-points) on 4 vCPUs (Intel Xeon).", "Together these used 88 vCPU-hours."]}}